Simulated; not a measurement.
{"formula": "Ag2Nb3TeS6", "space_group": "Amm2", "property": "optical response and colour of a metal", "method": {"name": "r²SCAN", "program": "dft", "known_error": "In our tests on 21 metals, its reflectance near 633 nm missed the measured one by 4 percentage points in the median, but by 19 to 28 in copper, TiN and AuAl₂, and in an earlier test by 38 in VN."}, "notes": ["The spectrum is that of independent particles, without local fields or spin–orbit coupling. The free electrons' damping isn't calculated, but taken as 0.1 eV. The transitions between bands are smeared by 0.1 eV, and their lifetimes, which would smooth peaks and dips, are left out.", "A reflectance is a flat surface's at normal incidence, and the colour is that of its mirror reflection in daylight. They and ε are means over polarisations. The film is free-standing and has that mean ε, and the sunlight is AM1.5G. The sphere is far smaller than the wavelength, and a value for a range is a mean over photon energy.", "The lowest plasmon is taken as the first energy at which ε₁ rises through zero with an ε₂ under 2, or under 5 if that zero is sharp. The strongest peak of energy loss can lie far higher."], "structure": {"cell": {"a": 8.236, "b": 9.975, "c": 5.774}, "sites": [["Ag", "4d", 0, 0.1742, 0], ["Nb", "2b", 0.5, 0, 0.097], ["Nb", "4e", 0.5, 0.1693, 0.6057], ["Te", "2a", 0, 0, 0.4296], ["S", "4c", 0.3177, 0, 0.4343], ["S", "8f", 0.3079, 0.1669, 0.937]], "relaxed_in": "r²SCAN", "starting_structure": "a calculated one from the Materials Project"}, "values": {"unscreened_plasma_energy_of_free_electrons_eV": 2.08, "least_unscreened_plasma_energy_over_polarisations_eV": 1.75, "polarisation_of_plasmon_and_onset": "along c", "lowest_plasmon_eV": 0.71, "interband_onset_eV": null, "width_of_clear_window_above_plasmon_eV": 0.11, "reflectance_percent": {"450 nm": 43, "550 nm": 37, "633 nm": 38, "650 nm": 38}, "permittivity_at_633_nm": {"ε1": 13, "ε2": 9.8}, "interband_ε2": {"0.5 eV": 3.4, "0.75 eV": 0.64, "1 eV": 1.3, "1.25 eV": 1.4, "1.5 eV": 2.8, "2 eV": 9.5, "3 eV": 13, "5 eV": 13}, "colour_CIELAB": {"L*": 68, "a*": 2, "b*": -5, "C*": 5}, "sunlight_absorbed_by_an_opaque_piece_percent": 64, "daylight_through_a_10_nm_film_percent": 37, "width_of_hyperbolic_range_eV": 0.06, "absorption_of_a_small_sphere_in_water_um2_per_um3": {"400 to 700 nm": 9.0, "700 to 1350 nm": 1.6}, "mean_interband_ε2_from_800_to_2500_nm": 1.5}, "ground_state": {"method": "r²SCAN", "program": "dft", "energy_above_hull_meV_per_atom": 0, "magnetic_order": "none"}, "notes_on_the_results": {"notes": ["The free electrons' plasma energy is 2.08 eV (1.7 along a, 2.2 along b and 2.2 along c). The plasmon is given for light polarised along c, where the crystal conducts best. With the transitions between bands, the lowest plasmon lies at 0.71 eV, where that polarisation's ε₁ rises through zero and ε₂, with the free electrons' part, is 1.9. By axis, the lowest plasmons are: 0.57 eV along a, 0.72 eV along b and 0.71 eV along c.", "Up to 8 eV, the mean ε₂ of the transitions between bands has local peaks of 14 at 2.8 eV and 13 at 4.9 eV. For light polarised along c, the ε₂ of the transitions between bands is already over 1 at 0.3 eV, the lowest energy that is looked at, so no onset is given. It stays under 1 from the plasmon up to 0.82 eV, which is a clear window of 0.11 eV.", "At 633 nm, by axis, ε is 16 + 15i along a, 12 + 6.9i along b and 11 + 7.1i along c. Depending on the polarisation, it reflects 45% along a, 34% along b and 34% along c, a contrast of 11 points.", "Between 0.5 and 5 eV, a small sphere of it in water absorbs with its most prominent peak at 0.65 eV, where its cross-section for each volume is 18 μm² per μm³ and ε is −3.5 + 2.7i for the polarisation that absorbs most. By 5 eV that cross-section has risen further, to 32. The sphere's plasmon needs ε₁ near −3.5 and a small ε₂.", "From 0.61 eV to 0.67 eV the crystal is hyperbolic: ε₁ is negative for one polarisation and positive for another, and in both larger in size than ε₂. The loss matters least at 0.63 eV, where ε is 3.1 + 1.8i along a, −4.8 + 3.1i along b and −4.5 + 3.0i along c. Its lower end is set by the positive ε₁, and just beyond it ε is 1.7 + 2.0i along a. Its upper end is set by the negative ε₁, and just beyond it ε is −1.8 + 2.2i along b.", "The remaining notes are on the crystal's structure and ground state.", "The ground state's Fermi level lies about 0.4 eV below a gap of about 0.7 eV, with 1 hole between them for every 12 atoms."]}, "run_times": {"this_property": ["r²SCAN single point with independent-particle optics (12 atoms, 288 k-points, 144-point k-mesh for the optics, 149 bands, k·p interpolation between the k-points): 2.5 min on 4 vCPUs (AMD EPYC)."]}}